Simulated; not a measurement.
{"formula": "BiFeO4", "space_group": "I4_1/a", "property": "altermagnetism and spin splitting", "method": {"name": "r²SCAN+U (U = 2.5 eV on Fe)", "program": "dft", "known_error": "Its classing of a given order agreed with a second analysis for all 137 antiferromagnets in our tests, so it is as sure as the calculated order and structure."}, "notes": ["In the calculated order, spins are opposed in all of the Fe–Fe pairs at 3.71 Å and in none at 5.03 Å. The real crystal's pattern can be another.", "The values leave out spin–orbit coupling.", "The remaining notes are on the crystal's structure and ground state.", "In our tests on oxides, the gap in r²SCAN with a U missed measured ones by 0.5 eV on average, and was about as often too wide as too narrow.", "r²SCAN+U can choose the wrong magnetic order, or give one to a crystal that really has none."], "caution": "The crystal's structure or ground state is in some doubt; see the notes after the results.", "structure": {"origin_choice": 2, "cell": {"a": 5.026, "c": 10.91}, "sites": [["Bi", "4a", 0, 0.25, 0.125], ["Fe", "4b", 0, 0.25, 0.625], ["O", "16f", 0.2024, 0.014, 0.2911]], "relaxed_in": "r²SCAN+U (U = 2.5 eV on Fe)", "starting_structure": "a calculated one from the Alexandria database"}, "values": {"is_altermagnet": false, "largest_spin_moment_within_a_sphere_μB": 3.83}, "ground_state": {"method": "r²SCAN+U", "program": "dft", "energy_above_hull_meV_per_atom": 126, "magnetic_order": "antiferromagnetic"}, "notes_on_the_results": {"notes": ["It isn't an altermagnet, since an inversion takes one spin's atoms to the other's, which makes the two spins' bands the same at every k-point. None of the orders that were searched is one.", "The remaining notes are on the crystal's structure and ground state.", "Another structure of this formula, one built by analogy with a form of FeSbO₄, in space group Cmmm, lies 85 meV per atom below the crystal."]}}